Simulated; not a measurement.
{"formula": "C12H16Cl3N8Ru", "space_group": "C2/c", "property": "relaxed structure and formation energy", "method": {"name": "r²SCAN+rVV10", "program": "dft", "known_error": "On molecular and organic crystals with hydrogen in our tests, none with a Hubbard U, it put 14 formation energies 0.1 eV per atom below their measured enthalpies, and made volumes 5% too small, on average. Its competing phases and elements may have used any of our builds. Put on one zero, their energies agreed within 0.13 meV per atom in nine of ten, but about one magnetic run in fifty ended in another state."}, "notes": ["The hull is built from a list of measured and predicted phases of these elements, in the same method. Most of those were relaxed by a learned potential and then loosely by DFT, which in a few left the potential's cell as it was.", "In our tests the cohesive energies of 22 transition metals missed by 0.4 eV per atom on average, and a compound carries its elements' errors in proportion.", "The formation energy leaves out zero-point energy, which matters with so much hydrogen, and in our tests those of compounds rich in N–H bonds lay 0.06 to 0.19 eV per atom below their measured enthalpies.", "The cohesive energy is relative to free atoms, and not to free molecules.", "An organic compound can lie far above the hull and still keep, since its bonds change only over high barriers.", "The groups are judged by their atoms' distances, and leave out bonds to metals.", "A label such as C1 counts that element's sites, in the structure's order.", "The formation energy is relative to hcp Ru, graphite, N₂ molecules, H₂ molecules and Cl₂ molecules.", "Our list of phases has no other structure of this formula, so none was compared.", "Without a U, the gap in r²SCAN+rVV10 of a compound with moments on an open d shell can be several times too narrow.", "The calculation leaves out spin–orbit coupling, which is strong on Ru, and can change or remove the moments, and with them the order and any gap.", "r²SCAN+rVV10 can choose the wrong magnetic order, or give one to a crystal that really has none."], "caution": "Some of these results are doubtful; see the notes after them.", "structure": {"cell": {"a": 9.544, "b": 18.481, "c": 9.643, "beta": 89.65}, "sites": [["Ru", "4e", 0, 0.1339, 0.25], ["C", "8f", 0.0846, 0.1705, 0.5517], ["C", "8f", 0.0959, 0.3472, 0.931], ["C", "8f", 0.1792, 0.1509, 0.6505], ["C", "8f", 0.1953, 0.3289, 0.8352], ["C", "8f", 0.2102, 0.0925, 0.0257], ["C", "8f", 0.224, 0.0914, 0.4578], ["N", "8f", 0.1136, 0.1327, 0.4317], ["N", "8f", 0.1576, 0.3964, 0.0174], ["N", "8f", 0.184, 0.1331, 0.1365], ["N", "8f", 0.2336, 0.3984, 0.411], ["H", "8f", -0.011, 0.3304, 0.9461], ["H", "8f", -0.0019, 0.2078, 0.5565], ["H", "8f", 0.1088, 0.4232, 0.0975], ["H", "8f", 0.1371, 0.0562, 0.9766], ["H", "8f", 0.1551, 0.4264, 0.3627], ["H", "8f", 0.1922, 0.167, 0.7569], ["H", "8f", 0.1911, 0.292, 0.7489], ["H", "8f", 0.2248, 0.4441, 0.6155], ["Cl", "4e", 0, 0.0071, 0.25], ["Cl", "4e", 0, 0.2605, 0.25], ["Cl", "4e", 0, 0.4881, 0.25]], "relaxed_in": "r²SCAN+rVV10", "before_relaxation": {"source": "a measured one from the Crystallography Open Database", "space_group": "C2/c", "cell": {"a": 9.632, "b": 18.979, "c": 9.699, "beta": 90.01}, "sites": [["Ru", "4e", 0, 0.1323, 0.25], ["C", "8f", 0.0886, 0.1681, 0.5503], ["C", "8f", 0.1034, 0.3462, 0.9369], ["C", "8f", 0.1839, 0.1494, 0.6467], ["C", "8f", 0.2009, 0.3281, 0.8425], ["C", "8f", 0.2094, 0.0901, 0.0294], ["C", "8f", 0.2261, 0.0917, 0.4549], ["N", "8f", 0.1157, 0.1315, 0.4297], ["N", "8f", 0.1619, 0.3977, 0.0171], ["N", "8f", 0.1813, 0.1317, 0.1357], ["N", "8f", 0.2301, 0.3985, 0.4151], ["H", "8f", 0.012, 0.3302, 0.95], ["H", "8f", 0.013, 0.2009, 0.554], ["H", "8f", 0.122, 0.42, 0.082], ["H", "8f", 0.1483, 0.0563, 0.9911], ["H", "8f", 0.166, 0.4217, 0.375], ["H", "8f", 0.195, 0.1624, 0.738], ["H", "8f", 0.1992, 0.2938, 0.7702], ["H", "8f", 0.2316, 0.4392, 0.6084], ["Cl", "4e", 0, 0.0087, 0.25], ["Cl", "4e", 0, 0.2555, 0.25], ["Cl", "4e", 0, 0.4851, 0.25]]}}, "values": {"formation_energy_eV_per_atom": -0.191, "energy_above_hull_meV_per_atom": 185, "cohesive_energy_eV_per_atom": 4.66, "band_gap_eV": 0.65, "gap_is_direct": true, "least_direct_gap_eV": 0.65, "density_g_per_cm3": 1.87, "volume_Å3_per_atom": 10.63, "magnetic_order": "antiferromagnetic", "kind_of_order_is_decided_in_this_method": false, "net_moment_μB_per_formula_unit": 0.0, "covalent_groups_of_non_metals_per_formula_unit": {"C3H4N2": 4}, "dimensions_of_bonding": 0, "is_polar": false, "nearest_neighbours_Å": {"N–H": 1.02, "C–H": 1.08, "C–N": 1.33, "Ru–N": 2.06, "H–Cl": 2.16, "Ru–Cl": 2.34}, "neighbours": {"Ru": "4 N (2 at 2.06 and 2 at 2.07 Å) and 2 Cl at 2.34 Å [RuN₄Cl₂ octahedron]", "C1, C2, C3 and C4": "1 H at 1.08 Å, 1 C at 1.36 to 1.37 Å and 1 N at 1.37 to 1.38 Å (C–C–N 106 to 109°)", "C5 and C6": "1 H at 1.08 Å and 2 N at 1.33 to 1.34 Å (N–C–N 110°)", "N1 and N3": "2 C at 1.33 to 1.38 Å (107° apart) and 1 Ru at 2.06 to 2.07 Å", "N2 and N4": "1 H at 1.02 to 1.03 Å and 2 C at 1.34 to 1.37 Å (C–N–C 108 to 109°)", "H1, H2, H4, H6, H7 and H8": "1 C at 1.08 Å", "H3 and H5": "1 N at 1.02 to 1.03 Å, facing 1 Cl at 2.16 to 2.17 Å (N–H···Cl 174 to 176°)", "Cl1 and Cl2": "1 Ru at 2.34 Å", "Cl3": "4 H (2 at 2.16 and 2 at 2.17 Å)"}, "lowest_mixture_of_other_formulas": [{"formula": "NH4Cl", "space_group": "P-43m", "share_of_atoms": 0.45, "formation_energy_eV_per_atom": -0.706, "structure_is_from": "the Materials Project"}, {"formula": "C3H6N6", "space_group": "P2_1/c", "share_of_atoms": 0.25, "formation_energy_eV_per_atom": -0.23}, {"formula": "C", "share_of_atoms": 0.25}, {"formula": "N2", "space_group": "P4_2/mnm", "share_of_atoms": 0.025, "formation_energy_eV_per_atom": -0.047, "structure_is_from": "the Materials Project"}, {"formula": "Ru", "share_of_atoms": 0.025}], "energy_above_that_mixture_meV_per_atom": 185}, "measured": ["Measured at 120 K: a = 9.632 Å, b = 18.979 Å, c = 9.699 Å and β = 90.01° (Inorganic Chemistry, 2005; COD 4309568). The relaxed volume is 4.1% smaller. In the measured cell, the relaxed fractional coordinates put every atom but H within 0.10 Å of its measured place, and every H within 0.23 Å. A measured place of H is often rough, above all where it was found with X-rays, which hardly see H and put it too near the atom that it is bonded to."], "notes_on_the_results": {"notes": ["DFT reaches this structure both by itself and after a learned potential has taken the relaxation's first steps. No distortion of lower symmetry was looked for, except any that an order of spins or orbitals brings, so the crystal may be unstable against one.", "The lowest orders that were compared lie within 1 meV per magnetic atom of each other, so in this method the crystal would order only below about 10 K, if at all, unless other pairs of spins couple more strongly.", "The strongest bonds, judged by their lengths, form separate RuC₁₂N₈H₁₆Cl₂ groups and single Cl atoms, and the shortest contact between those is H–Cl at 2.16 Å. Between atoms other than H it is N–Cl at 3.18 Å.", "The magnetic order is undecided, since the lowest states are too close to rank with confidence.", "The gap depends on the order: in r²SCAN+rVV10 and on the same k-points, another state, with a net moment of 1.0 μB per formula unit, has a gap that is 0.11 eV narrower.", "The band gap is direct, at the zone-boundary point k = (0, 1, 0). The conduction bands are as low at the zone-boundary point k = (0.5, 0.5, 0), to within 0.01 eV. Here k is in the reciprocal axes of the conventional cell."]}, "run_times": {"relaxation_and_ground_state": ["The learned potential PET-MAD, first guess at the structure, which DFT may not use (80 atoms): 39 s on 4 vCPUs (Intel Xeon).", "r²SCAN+rVV10 single point, 18 runs: from 15 s (80 atoms, 24 k-points, spin-polarised, light settings) to 1.7 min (160 atoms, 12 k-points, spin-polarised, light settings) on 16 vCPUs, summing to 14 min.", "r²SCAN+rVV10 relaxation, 4 runs (80 atoms, spin-polarised): from 29 s to 2.9 min (both of those: 48 k-points, 2 steps) on 16 vCPUs, summing to 6.1 min.", "r²SCAN+rVV10 single point with band energies, 2 runs (80 atoms, 48 k-points, spin-polarised): 3.1 min (bands at 15 k-points) and 4.7 min (bands at 67 k-points) on 16 vCPUs (Intel Xeon).", "Together these used 7.6 vCPU-hours."]}}